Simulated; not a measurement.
{"formula": "Sr6Mg2In", "space_group": "Fmmm", "property": "magnetic moments under pressure", "method": {"name": "r²SCAN, from cells of slightly less and more volume with the shape and atoms relaxed, at 0 K", "program": "dft", "known_error": "In our tests of r²SCAN on three strongly magnetic metals, the net moment's fall with pressure was within 12% of the measured one in two of them, but three times too small in YFe₂, and in 29 crystals whose d ln m/d ln V was 1 or more, another meta-GGA found no magnetic order in half, and typically differed by a factor of two in the rest."}, "caution": "The crystal's structure or ground state is in some doubt; see the notes after the results.", "values": {"log_moment_slope_with_log_volume": 2.44, "hydrostatic_bulk_modulus_GPa": 17.7}, "structure": {"cell": {"a": 5.881, "b": 14.677, "c": 17.658}, "sites": [["Sr", "8h", 0, 0.3659, 0], ["Sr", "16m", 0, 0.1407, 0.1621], ["Mg", "8i", 0, 0, 0.3271], ["In", "4a", 0, 0, 0]], "relaxed_in": "r²SCAN", "starting_structure": "a calculated one from the Alexandria database"}, "ground_state": {"method": "r²SCAN", "program": "dft", "energy_above_hull_meV_per_atom": 36, "magnetic_order": "ferromagnetic", "kind_of_order_is_decided_in_this_method": false}, "notes_on_the_results": {"notes": ["With 2% less and more volume (steps of 0.02 in ln V), and the shape and atoms relaxed, in the same magnetic order, the pressure changes by +0.37 and −0.34 GPa, which is a bulk modulus of 17.7 GPa. Each 1% of volume changes a by 0.31%, b by 0.38% and c by 0.31%.", "The integral of the spin density's size, which is 0.08 μB per atom, changes by −5.01% when squeezed and by +4.77% when stretched, so d ln m/d ln V is 2.44. The net moment changes by −0.019 and +0.017 μB per formula unit.", "The remaining notes are on the crystal's structure and ground state.", "DFT often gives a metal weak moments that the real one lacks, so this one's may not be real."]}, "run_times": {"this_property": ["r²SCAN relaxation in a fixed cell, 6 runs (9 atoms, 324 k-points, spin-polarised): from 51 s (1 step) to 99 s (3 steps) on 16 vCPUs (AMD EPYC), summing to 7.3 min."]}}